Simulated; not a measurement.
{"what": "The least recoil energy that knocks GaF off a surface, as in sputtering and in the ion step of plasma atomic layer etching", "surface": "a rearranged form of amorphous InGaZnO₄ with OH, then modified (OH replaced by F: 4 in the cell, or 3.4 per nm²)", "kick": "It's given to the group GaF, led by its Ga, with ligands that it shared with its neighbours, along the outward normal. All its atoms get the same velocity, whereas a real collision usually hits one. Of a recoil of the Ga alone, only 79% would be the motion of the group as a whole, so its threshold could be quite different.", "series": "Other records change the material, its ending, the modifier, its coverage, the kicked atoms or the angle.", "method": "Born–Oppenheimer molecular dynamics in plane-wave PAW DFT, with r²SCAN in VASP, a cutoff of 400 eV and no dipole correction. It has Γ alone, Gaussian smearing of 0.08 eV, whose free energy it follows, and the PAW files F, Ga_d, H, In_d, O and Zn.", "search": "The kicked atoms are given one common velocity, and the rest start still, at 0 K. Velocity Verlet moves them on VASP's forces, with no thermostat and a time step that keeps each move under about 0.1 Å. As bonds stretch, the electrons are solved again from spin-polarised starts, and a lower state is taken. A trial near the threshold then goes back to about where that state became the lower. The energy that it still gains is added to the outward motion of the kicked atoms and their ligands. A trial ends once the leading atom has turned back, or has come clear, with whatever it carries, by 2.5 Å more than the covalent radii's sum and at least 4 Å, or by 0.8 Å less once it's over the whole slab and pulled by under 0.2 eV/Å. One that does neither in 1.6 ps or 700 steps, or that nears the slab's next image, counts as not leaving. One that is clear counts as leaving if it has energy to spare. That is its kinetic energy along the normal, less the binding that remains and the numerical drift of the total energy, of which a hot molecule, or one with atoms that weren't kicked, is charged only its rise's share. The binding comes from the slab and the fragment calculated apart, each neutral and as it stands. Kicks are tried until one that takes it off and one that doesn't lie within 6%. That assumes that a stronger kick never does less, which can fail where the atom runs into others or can take them with it. Where that seemed likely, a weaker kick was tried too.", "limits": "This is one site and one direction, and counts only the first flight. What leaves is taken to be neutral, and the electrons stay in their lowest state that was found. Their total spin is free to change, which a real flight may be too quick for, and would then cost more. There are no vibrations, which would spread the threshold, and no spin–orbit coupling, which would lower it for a heavy open-shell atom. It isn't the ion energy at which sputtering begins, since an ion passes on only part of its energy, and that has to be turned outwards.", "check_against_measurements": "Three thresholds in r²SCAN were checked against electron-beam damage. A threshold's largest part is the energy to free an atom, which was checked by 24 elements' cohesive energies, without zero-point or spin–orbit terms. In r²SCAN those are a mean of 0.36 eV (6%) off, and the differences between elements 0.51 eV (25%), of which 94% have the right sign. The three thresholds meet the marks that were set beforehand, and those differences miss theirs, of 20%. Neither check has a surface of this sort, so it's unchecked.", "slab": "Ga₁₂In₁₂Zn₁₂F₄H₁₀O₅₁, over 116 Å². The slab was cut from a glass that the learned potential PET-MAD-S 1.6 quenched from the melt, and that r²SCAN+rVV10 relaxed to zero stress. Its lower part is held, and carries three split water molecules. That potential placed the water, and annealed the slab, and r²SCAN+rVV10 then chose among several forms. This is one patch of 1.2 nm² of one glass, whose sites differ from each other and from other patches'. All that, and any count in its name, describes the surface as it was first made. A further search with nothing added, on learned potentials and then in DFT, found a rearranged form, which is the start here. Its energy against the first, in eV a cell, is -0.44 in r²SCAN+rVV10, -0.20 in RPBE and -0.43 in rev-vdW-DF2. Back bonds broken: 3 Ga–O, 2 In–O and 1 Zn–O. New ones: 2 In–O, 1 Ga–O and 1 Zn–O. A real surface needn't have this form. The modified layer is the lowest, in r²SCAN+rVV10 in our DFT code, of those that learned potentials proposed after 5,079 trial structures. A plasma leaves a layer that is less ordered, and often thicker. Its lattice is r²SCAN+rVV10's, from our DFT code. Its free atoms were relaxed in r²SCAN in VASP, to a largest force of 0.04 eV/Å.", "threshold_in_r²SCAN": {"eV": 19.0, "between_eV": [18.46, 19.52], "found": "as the middle of those two kicks, to within 2.8%", "the_Ga_leaves_just_above_it_as": "GaF", "ratio_to_the_frozen_removal_energy": 2.06}, "the_kicked_atoms": {"about": "In r²SCAN, before the kick. Bonds are judged by distance, up to 1.25 times the covalent radii's sum, but none is counted between a compound's cations, and only one for an H on a non-metal. Bader's charges scatter by about 0.1 e between like atoms.", "kicked_mass_Da": 88.7, "depth_of_the_Ga_under_the_highest_atom_Å": 3.17, "bonds_to_the_rest_Å": {"Ga–O": [1.81, 1.83, 1.84], "F–In": [2.19]}, "bonds_within_the_group_Å": {"Ga–F": [1.89]}, "Bader_charges_e": {"the_kicked_Ga": 1.93, "the_whole_group": 1.19, "mean_of_the_atoms_that_hold_it": {"In": 2.01, "O": -1.27}}, "the_slab's_gap_on_these_k_points_eV": 1.98}, "frozen_removal_energy": {"about": "The energy to take the kicked atoms far away with every atom frozen, theirs and the slab's, as single points on the r²SCAN structure. The slab and the free atoms are each neutral, and each the lowest that a few starting spins led to. The other methods start from r²SCAN's electronic states, and only rVV10 has long-range dispersion. Nothing relaxes, so it's more than a desorption energy.", "eV": {"r²SCAN": 9.22, "r²SCAN+rVV10": 9.52, "PBEsol": 8.91, "RPBE": 7.23, "HSE06": 9.23}, "the_methods": "agree that it costs energy", "spread_eV": 2.29, "spread_%_of_r²SCAN's": 24.9, "moments_in_r²SCAN_μB": {"free GaF": 0, "the slab that is left": 2.0}}, "trials_in_r²SCAN": [{"kick_eV": 13.21, "outcome": "the Ga turned back", "after_fs": 252, "steps_calculated": 168, "highest_rise_of_the_group's_centre_Å": 3.06, "gained_by_changes_of_spin_state_eV": 0.01, "drift_of_the_total_energy_%_of_the_kick": 4.2}, {"kick_eV": 16.51, "outcome": "the Ga turned back", "after_fs": 424, "steps_calculated": 283, "highest_rise_of_the_group's_centre_Å": 7.78, "gained_by_changes_of_spin_state_eV": 0.04, "drift_of_the_total_energy_%_of_the_kick": 3.2}, {"kick_eV": 18.46, "outcome": "the Ga turned back", "after_fs": 440, "steps_calculated": 311, "highest_rise_of_the_group's_centre_Å": 8.37, "gained_by_changes_of_spin_state_eV": 0.01, "drift_of_the_total_energy_%_of_the_kick": 3.7}, {"kick_eV": 19.52, "outcome": "GaF leaves", "after_fs": 122, "steps_calculated": 83, "highest_rise_of_the_group's_centre_Å": 5.26, "kinetic_energy_along_the_normal_eV": 5.36, "binding_that_remains_eV": 0.13, "spare_eV": 5.03, "gained_by_changes_of_spin_state_eV": 0.01, "drift_of_the_total_energy_%_of_the_kick": 1.5}, {"kick_eV": 20.64, "outcome": "GaF leaves", "after_fs": 101, "steps_calculated": 68, "highest_rise_of_the_group's_centre_Å": 4.85, "kinetic_energy_along_the_normal_eV": 7.59, "binding_that_remains_eV": 0.12, "spare_eV": 7.28, "gained_by_changes_of_spin_state_eV": 0.03, "drift_of_the_total_energy_%_of_the_kick": 1.2}], "the_slowest_flight_that_left": {"about": "In r²SCAN, after the kick of 19.52 eV. The rise, the kinetic energy and the pull are along the normal, for the centre of mass of the kicked atoms with any ligands that hung on them, less any that have broken away. Their moment is that within the PAW spheres, which hold only part of it.", "columns": ["fs", "rise_Å", "kinetic_energy_eV", "the_cell's_potential_energy_eV", "pull_back_eV_per_Å", "moment_μB"], "rows": [[8.3, 0.53, 17.93, 1.54, 5.12, 0.0], [17.17, 1.06, 14.72, 4.25, 6.43, 0.0], [26.17, 1.54, 11.68, 6.72, 5.89, 0.0], [36.67, 2.05, 9.76, 8.59, 3.04, 0.36], [47.17, 2.51, 8.43, 9.76, 2.6, 0.38], [59.17, 3.01, 7.26, 10.44, 2.07, 0.35], [72.67, 3.53, 6.34, 10.51, 1.49, 0.26], [86.17, 4.01, 5.79, 11.65, 0.87, 0.16], [101.17, 4.54, 5.47, 11.65, 0.31, 0.08], [114.67, 5.0, 5.38, 11.88, 0.09, 0.02]], "hardest_pull_eV_per_Å": 6.5, "at_a_rise_of_Å": 1.23, "as_GaF_comes_clear": {"angle_from_the_normal_deg": 20, "kinetic_energy_of_its_sideways_motion_eV": 0.71, "kinetic_energy_of_its_rotation_and_vibration_eV": 0.03, "kinetic_energy_of_the_slab_eV": 2.24, "largest_move_of_an_atom_of_the_slab_Å": 1.68}}, "tests_of_the_method": {"The frozen removal energy in r²SCAN on a shifted 2×2 mesh": {"eV": 9.26, "difference_eV": 0.04, "difference_%": 0.4}}, "structure": {"about": "In Å, with atoms counted from 0.", "cell": [[10.829, 0.0, 0.0], [0.318, 10.751, 0.0], [0.0, 0.0, 25.8]], "symbols": ["O", "O", "Zn", "Zn", "O", "In", "In", "O", "O", "O", "Zn", "O", "O", "In", "Ga", "Ga", "O", "O", "O", "O", "O", "Zn", "O", "In", "In", "O", "O", "O", "O", "In", "O", "In", "Zn", "O", "Ga", "Zn", "In", "O", "Zn", "O", "O", "H", "H", "O", "H", "H", "O", "H", "H", "In", "O", "O", "O", "O", "Ga", "O", "O", "Zn", "O", "O", "Ga", "O", "O", "O", "Ga", "Ga", "In", "Zn", "Zn", "In", "In", "Ga", "O", "O", "O", "Ga", "O", "O", "Zn", "Zn", "O", "O", "O", "O", "Ga", "Ga", "Ga", "O", "O", "O", "O", "O", "F", "F", "H", "H", "O", "H", "F", "F", "H"], "positions": [[8.868, 9.608, 3.05], [4.489, 2.702, 5.114], [3.717, 7.121, 3.902], [6.086, 3.032, 4.03], [6.423, 4.947, 3.963], [3.377, 4.463, 5.578], [2.622, 1.39, 5.402], [1.716, 3.176, 5.243], [3.888, 10.652, 4.162], [0.259, 7.92, 5.051], [0.766, 6.134, 4.088], [2.601, 5.678, 4.016], [10.501, 5.272, 5.447], [7.698, 0.346, 4.124], [4.83, 9.322, 5.173], [9.493, 8.29, 4.071], [5.386, 7.717, 4.442], [3.435, 8.628, 6.243], [8.09, 4.944, 6.619], [6.345, 10.305, 5.376], [8.415, 7.617, 5.45], [1.709, 9.127, 5.236], [9.246, 10.39, 5.787], [6.727, 6.307, 5.645], [10.23, 7.105, 6.838], [7.258, 2.042, 5.269], [2.184, 5.177, 7.183], [3.678, 0.929, 7.12], [9.913, 2.411, 6.734], [0.573, 3.853, 6.89], [4.987, 5.459, 6.582], [7.68, 9.351, 6.783], [4.381, 7.154, 7.381], [0.994, 0.127, 5.881], [10.218, 0.599, 6.681], [8.079, 2.971, 6.749], [5.629, 1.426, 6.6], [6.286, 7.765, 7.385], [2.419, 8.978, 7.968], [6.467, 2.804, 7.964], [10.09, 6.826, 2.95], [9.985, 6.903, 2.0], [9.552, 5.044, 5.396], [6.706, 1.677, 2.732], [6.159, 1.301, 2.038], [6.772, 5.285, 3.134], [2.513, 8.651, 3.381], [1.832, 8.44, 2.737], [3.297, 10.146, 3.561], [2.409, 5.454, 9.25], [0.561, 8.527, 7.814], [3.36, 7.427, 8.95], [10.414, 5.438, 8.218], [7.184, 5.72, 9.23], [10.295, 9.282, 9.125], [8.777, 8.283, 8.463], [6.614, 0.113, 8.014], [5.831, 4.638, 8.199], [2.821, 10.231, 9.361], [1.439, 2.21, 8.15], [2.863, 1.183, 8.753], [9.862, 0.299, 8.54], [3.499, 1.933, 10.323], [8.816, 3.007, 9.36], [8.813, 4.882, 8.911], [7.106, 7.547, 9.059], [7.335, 1.43, 9.416], [4.162, 8.649, 10.269], [9.448, 0.652, 11.996], [1.959, 2.523, 11.859], [10.695, 2.159, 9.457], [4.692, 3.291, 10.683], [8.296, 8.065, 11.888], [0.389, 1.129, 11.195], [10.246, 6.47, 12.843], [7.819, 3.734, 11.702], [7.963, 0.049, 10.88], [1.08, 3.897, 10.407], [10.252, 8.347, 12.365], [1.819, 10.213, 11.171], [6.441, 2.783, 10.899], [6.11, 8.59, 10.193], [9.189, 5.035, 10.916], [11.1, 8.975, 10.737], [8.445, 6.296, 12.304], [7.163, 9.444, 11.48], [0.187, 5.2, 11.587], [7.212, 5.084, 12.752], [8.953, 2.493, 12.518], [14.023, 9.029, 11.87], [4.338, 4.631, 9.512], [1.398, 6.431, 10.823], [5.982, 9.998, 12.69], [2.74, 11.63, 12.925], [14.578, 9.487, 12.523], [1.131, 7.376, 10.722], [0.612, 3.866, 12.972], [0.767, 4.237, 13.852], [3.741, 3.725, 12.255], [9.831, -0.711, 13.302], [9.737, 2.949, 12.888]], "held_atoms": [0, 1, 2, 3, 4, 5, 6, 7, 8, 9, 10, 11, 12, 13, 14, 15, 16, 17, 18, 19, 20, 21, 22, 23, 24, 25, 26, 27, 28, 29, 30, 31, 32, 33, 34, 35, 36, 37, 38, 39, 40, 41, 42, 43, 44, 45, 46, 47, 48], "kicked_atoms": [71, 98], "direction_of_the_kick": [0, 0, 1], "moves_of_over_0.2_Å_by_the_end_of_the_trial_at_19.52_eV": {"O 53": [-0.21, -0.07, 0.03], "Zn 57": [-0.23, -0.22, 0.39], "O 62": [-0.03, 0.51, 0.11], "O 63": [-0.16, -0.01, 0.16], "Ga 71": [0.94, -0.15, 5.27], "Ga 75": [-0.21, -0.04, 0.56], "O 76": [-0.18, 0.2, 0.14], "O 77": [-0.24, -0.02, -0.01], "O 80": [0.0, -0.43, 1.62], "O 87": [0.19, 0.1, 0.43], "O 88": [0.18, 0.1, -0.04], "O 90": [-0.24, -0.24, 0.45], "F 93": [0.01, 0.23, 0.25], "O 96": [0.24, 0.24, 0.02], "H 97": [0.19, 0.22, 0.04], "F 98": [0.85, -0.8, 5.22]}}, "run_times": ["r²SCAN relaxation in VASP (101 atoms): 886 s on 32 vCPUs (AMD EPYC).", "single point in VASP (r²SCAN), 6 runs (99 to 101 atoms): 260 to 1,261 s each on 32 vCPUs (AMD EPYC, Intel Xeon).", "single points of a free atom or molecule in VASP, in several spin states (r²SCAN), 3 runs (2 atoms): 51 to 75 s each on 16 vCPUs (Intel Xeon).", "a leg of a r²SCAN trajectory in VASP, 26 runs (101 atoms): 787 to 8,782 s each on 32 vCPUs (AMD EPYC, Intel Xeon).", "single points in VASP (r²SCAN, r²SCAN+rVV10, PBEsol, RPBE), 2 runs (99 to 101 atoms): 224 to 576 s each on 32 vCPUs (AMD EPYC).", "single points of a free atom or molecule in VASP, in several spin states (r²SCAN, r²SCAN+rVV10, PBEsol, RPBE) (2 atoms): 90 s on 16 vCPUs (AMD EPYC).", "r²SCAN single point in VASP, with Bader's charges by critic2 (101 atoms): 176 s on 32 vCPUs (AMD EPYC).", "single points in VASP (r²SCAN, HSE06), 2 runs (99 to 101 atoms): 563 to 2,778 s each on 32 vCPUs (AMD EPYC).", "single points of a free atom or molecule in VASP, in several spin states (r²SCAN, HSE06) (2 atoms): 66 s on 16 vCPUs (AMD EPYC)."]}